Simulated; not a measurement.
{"formula": "PbVO2(SeO3)F", "space_group": "Pbca", "property": "relaxed structure and ground state", "method": {"name": "r²SCAN", "program": "VASP 6.6.1", "in_general": "The crystal is relaxed with density functional theory in VASP, a plane-wave PAW code, using r²SCAN, a meta-GGA functional, with spin. DFT starts from a learned potential's guess (PET-MAD or PET-OMat) where that lies near the starting structure, and from the starting structure too where the guess goes far. A few collinear magnetic orders are tried wherever a moment survives, and the relaxation keeps the starting symmetry unless such an order lowers it. All this is at 0 K, for perfectly ordered crystals, without zero-point energy, spin–orbit coupling, a Hubbard U or long-range dispersion forces. VASP gives the energies, forces and stresses, and our own optimiser moves the atoms and the cell, with the stress corrected for the finite cutoff.", "caveats": ["Spin–orbit coupling, which is left out, may narrow this gap. In our tests on 186 insulators with lead, pooled over methods from PBE and r²SCAN to hybrids and G₀W₀, it took 0.3 eV off the gap in the median, and up to 1.4."]}, "structure": {"cell": {"a": 8.163, "b": 12.968, "c": 9.848}, "sites": [["Pb", "8c", 0.1463, 0.1749, 0.2386], ["V", "8c", 0.0817, 0.5969, 0.9493], ["Se", "8c", 0.1729, 0.5883, 0.5517], ["O", "8c", 0.046, 0.0162, 0.3734], ["O", "8c", 0.1319, 0.6073, 0.3871], ["O", "8c", 0.1393, 0.1515, 0.5669], ["O", "8c", 0.1759, 0.6676, 0.8385], ["O", "8c", 0.2314, 0.0412, 0.0549], ["F", "8c", 0.097, 0.7014, 0.0996]], "relaxed_in": "r²SCAN", "starting_structure": "a measured one from the Crystallography Open Database", "before_relaxation": {"space_group": "Pbca", "cell": {"a": 8.147, "b": 13.026, "c": 9.812}, "sites": [["Pb", "8c", 0.142, 0.1733, 0.2343], ["V", "8c", 0.0827, 0.5972, 0.9502], ["Se", "8c", 0.1724, 0.5891, 0.55], ["O", "8c", 0.0449, 0.0155, 0.3717], ["O", "8c", 0.1336, 0.6076, 0.3845], ["O", "8c", 0.1411, 0.152, 0.5681], ["O", "8c", 0.1766, 0.6664, 0.8364], ["O", "8c", 0.2279, 0.04, 0.054], ["F", "8c", 0.0977, 0.7014, 0.0997]]}}, "values": {"volume_Å3_per_atom": 14.48, "density_g_per_cm3": 5.56, "formation_energy_eV_per_atom": -1.862, "cohesive_energy_eV_per_atom": 4.62, "band_gap_eV": 3.02, "least_direct_gap_eV": 3.02, "magnetic_order": "none"}, "measured": ["Measured at an unlisted temperature: a = 8.147 Å, b = 13.026 Å and c = 9.812 Å (Cao et al., Inorganic Chemistry, 2014; COD 4340647). The relaxed volume is 0.1% larger. In the measured cell, the relaxed fractional coordinates put every atom within 0.06 Å of its measured place."], "notes_on_the_results": {"notes": ["Relaxed PbVO₂(SeO₃)F: space group Pbca, 72 atoms in the primitive cell, 14.48 Å³ per atom, 5.56 g/cm³", "Neighbours: Pb has 6 O at 2.49 to 2.82 Å and 2 F at 2.53 and 2.57 Å [1 more O at 3.25 Å]. V has 5 O (2 at 1.62 to 1.67, 2 at 1.95 to 1.98 and 1 at 2.29 Å, the nearest two 106° apart) and 1 F at 2.01 Å [VO₅F octahedron, uneven bonds, angles 77 to 106°]. Se has 3 O (1 at 1.67, 1 at 1.74 and 1 at 1.75 Å) [SeO₃ trigonal pyramid]. O1 has 2 V at 1.67 and 2.29 Å (98° apart) and 1 Pb at 2.58 Å. O2 has 1 Se at 1.67 Å and 2 Pb at 2.49 and 2.73 Å. O3 and O5 have 1 Se at 1.74 to 1.75 Å, 1 V at 1.95 to 1.98 Å (Se–O–V 123 to 130°) and 1 Pb at 2.60 to 2.82 Å. O4 has 1 V at 1.62 Å and 1 Pb at 2.69 Å (V–O–Pb 159°). F has 1 V at 2.01 Å and 2 Pb at 2.53 and 2.57 Å. The shortest V–V distance is 3.01 Å and Pb–V 3.73 Å.", "Formation energy: −1.862 eV per atom, from fcc Pb (space group Fm-3m), bcc V (space group Im-3m), trigonal Se (space group P3_121), O₂ molecules and F₂ molecules.", "Magnetism: no moments survive from a start with parallel spins.", "Band gap (r²SCAN): 3.02 eV, direct, at Γ. The conduction bands are as low at a point near k = (0, 0, 0.33), to within 0.01 eV. Spin–orbit coupling, which is left out, may narrow this gap. In our tests on 186 insulators with lead, pooled over methods from PBE and r²SCAN to hybrids and G₀W₀, it took 0.3 eV off the gap in the median, and up to 1.4. Here k is in the reciprocal axes of the conventional cell."]}, "run_times": {"this_calculation": ["The learned potential PET-OMat, first guess at the structure, which DFT may not use (72 atoms): 13 s on 4 vCPUs (Intel Xeon).", "VASP, r²SCAN single point (72 atoms, 8 k-points, spin-polarised, light settings): 51 min on 16 vCPUs (AMD EPYC).", "The learned potential PET-OMat, finite-difference Hessian to precondition DFT's relaxation, 2 runs (72 atoms): 20 to 25 s each on 4 vCPUs.", "VASP, r²SCAN relaxation (72 atoms, 8 k-points, 6 steps): 2.1 h on 16 vCPUs (AMD EPYC).", "VASP, r²SCAN relaxation (72 atoms, 24 k-points, 3 steps): 74 min on 32 vCPUs (AMD EPYC).", "VASP, r²SCAN single point with band energies (72 atoms, 12 k-points, bands at 59 k-points): 2.9 h on 16 vCPUs (AMD EPYC).", "Together these used 132 vCPU-hours."]}}